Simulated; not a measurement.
{"property": "core-level binding energies and their shifts (XPS)", "surface": "Si(100)-(2×1), with one H on each dimer atom", "species": "AlHMe2 (hydridodimethylaluminium), after a reaction on the surface. 1 of its H is bonded to 1 Si of the surface; its Al is bonded to 1 Si of the surface. It has gone into one of the slab's bonds. Within the slab 1 Si–Si bond opened.", "structure_from": "r²SCAN+rVV10 in our DFT code relaxed it, after a search with a learned potential. That search was for the whole adsorbate and met this product on the way, so other products may lie lower, and the barrier to it wasn't calculated. In that functional it lies at -0.83 eV from the clean slab and the free adsorbate.", "series": ["Core levels of the products of the adsorption of compounds of Al on Si(100)-(2×1), with one H on each dimer atom, changing the ligands", "Core levels of the products of the adsorption of AlHMe2 on the metals, nitrides and oxides that meet in selective deposition, changing the surface", "Core levels of the products of the adsorption of AlHMe2 on Si(100), changing how the surface is ended"], "slab": "The slab was cut from the bulk crystal, with 7 atomic layers and an H-capped back. The lowest 2 layers and their H are held. Here its cell has 56 Si, 31 H, Al and 2 C in all, on 1.18 nm², which makes 0.85 of the added species per nm². This is the flat monohydride, whereas a wafer that was last cleaned in HF is rougher and richer in H.", "definition": "A binding energy is the energy that takes one electron out of that atom's core shell, with the other electrons relaxed and the nuclei held, as in the main line of an X-ray photoelectron spectrum (XPS). It counts from the clean face's vacuum level, with the substrate's own lines held where they are on the clean face, as spectra are aligned in practice. A measured spectrum counts from the sample's Fermi level, and so lies several eV lower, so it's the distances between the lines here, the substrate's included, that compare with one. A shift is this line less the other, so that a positive one is a higher binding energy. Its initial-state part is the change in the depth of the shell's Kohn–Sham level without a hole, and its final-state part is the rest, which is negative where the hole is better screened. Satellites, multiplets and vibrations are left out.", "method": "Plane-wave PAW DFT in VASP 6.6.1, in r²SCAN, HSE06 and PBEsol, all on that one structure, with a cutoff of 450 eV, real-space projectors, Gaussian smearing of 0.05 eV, a shifted 2×2 mesh, and the Coulomb kernel cut off across the vacuum. The PAW files are Si_GW, H, Al_GW and C. Each energy is the difference of two self-consistent total energies, with and without the hole (ΔSCF). The hole is spherical and has no spin, and the rest of the core is frozen. The runs have no spin. The electron leaves the slab. Our own classical correction turns the thin slab, with a hole in every cell, into a thick solid with one hole. It treats the hole as a charge in a layered dielectric (after Komsa and Pasquarello, Phys. Rev. Lett. 110, 095505, 2013), whose permittivity is the slab's own answer to a field in r²SCAN. With a hole the bands' fillings are held, with few or no empty bands, so VASP's warnings of too few bands and of their order are expected. The energy is minimised until a step gains under 3 meV, or for at most 16 steps (twice, if those still gain over 30), in PBEsol from the ground state's orbitals, and then in each other functional from the last one's. That aims at the state which grows out of the ground state, though where the hole pulls an empty level down, electrons can drift into it. HSE06 took one point of that mesh, plus r²SCAN's change from there to the whole mesh. Charges are Bader's, from critic2, and count the hole's own. They're only a rough guide to a shift, since a hole makes its atom's basin swell, and the border between two atoms of one element moves easily. So a species' gain of Bader electrons overstates what the hole draws from the slab, most of all where its atom is bonded to the surface. A bond here is a distance within about 0.4 Å of the sum of two covalent radii. For H that is 0.3 Å, but one of the species' that bridges to the surface stays bonded until it's about a fifth further off than in the free molecule.", "scale": "The calculation gives only differences, so each functional is made to match one measured line of each element, which no shift depends on: Al 2p3/2 at 72.7 eV from the Fermi level in aluminium (as given by Preobrajenski et al., 2021), with HSE06 made to match r²SCAN on AlCl3 gas instead; C 1s at 290.84 eV in CH4 gas (as given by Wang and Chong, 2025); Si 2p3/2 at 107.1 eV in SiH4 gas (our estimate from the 107.3 eV that Ozaki et al., 2016 give for Si 2p, which we take for the doublet's centre). ", "known_errors": "Our lab check was on bare and ended faces of Si, Ge, diamond and SiC, small organic molecules on Si and Ge, and bare III–V faces. r²SCAN missed 31 measured shifts between two lines of one element in one sample by 0.12 eV on average, or 25% of their mean size (HSE06 by 0.12 eV and PBEsol by 0.14 eV), and by 0.6 at most, and had the right sign in 24 of the 25 of 0.2 eV or more. It missed 6 distances between lines of unlike elements by 0.17 eV on average, or 0.06% (HSE06 by 0.16 eV and PBEsol by 0.24 eV), and by 0.3 at most. In a change of those from one species or surface to another it missed by 0.23 eV, or 25% of the changes' mean size. That met our own marks. It had no case like this one, with such a species on this sort of substrate, so these values' errors may be larger. The scale of Al is set in a metallic crystal, and carries over to other materials less well. On such scales r²SCAN's binding energies of gases were off from measurements by -0.1 to +0.1 eV for Sn, -1.2 to -0.3 eV for Ti, -1.1 to -0.3 eV for Cr, +0.3 to +0.4 eV for Fe and +0.2 to +0.9 eV for Co (at most 0.3%), and no other element was tested. A distance between such a line and another element's has that error too, and shifts between like compounds should be surer. On the molecules by which we chose the PAW files, r²SCAN's shifts differed on average from those of all-electron PySCF, whose whole core relaxes, by 0.15 eV for Al (6%; 6 molecules; 0.09 eV in the final-state part alone), 0.05 eV for C (1%; 10 molecules; 0.03 eV in the final-state part alone) and 0.18 eV for Si (7%; 6 molecules; 0.11 eV in the final-state part alone). In tests on a few insulators and semiconductors, a line moved by 0.03 eV on average and 0.16 at most with the holes twice as far apart, at the same coverage (21 holes, in PBEsol); by 0.03 eV on average and 0.10 at most with a thicker slab (9 holes, in PBEsol); by 0.01 eV on average and 0.08 at most with a finer k-mesh (15 holes, in PBEsol); by 0.03 eV on average and 0.13 at most with a cutoff of 600 eV and exact projectors (9 holes, in r²SCAN). No shift of a surface species from a free molecule was checked against measurements, and such a one also has the error of the face's vacuum level. The lines are for this coverage, and include the field of the species in the other cells. In three PBEsol tests outside metals, a quarter of the coverage moved a line by 0.14 to 0.37 eV, or 14 to 27% of the species' change to the vacuum level. A line also depends on its structure: bonds 0.02 Å shorter moved one molecule's Hf 4f by 0.22 eV.", "substrate": {"about": "Its own lines are of a hole on one atom near the clean slab's middle, which is only 4 Å under its outermost atoms, moved by their initial-state shifts to the mean of that element's atoms there.", "binding_energy_eV": {"Si 2p3/2": {"r²SCAN": 103.85, "HSE06": 103.91, "PBEsol": 103.99}}, "standard_deviation_of_those_atoms'_levels_in_r²SCAN_eV": {"Si": 0.17}, "electronic_permittivity_in_the_slab's_middle_in_r²SCAN": 11.3, "change_of_the_vacuum_level_from_the_clean_face's_in_r²SCAN_eV": -0.01}, "lines": [{"line": "Al 2p3/2", "atom": "Al1", "which_is": "Al in C2H7Al, bonded to H and 2 C, and to Si of the surface", "atoms_like_it_with_itself": 1, "bond_lengths_ang": {"H": [1.9], "C": [1.96, 1.96], "surface Si": [2.48]}, "height_over_the_clean_face's_outermost_heavy_atom_ang": 2.2, "binding_energy_eV": {"r²SCAN": 77.59, "HSE06": 77.56, "PBEsol": 77.54}, "shifts": [{"from": "free AlHMe2's Al bonded to H and 2 C", "eV": {"r²SCAN": -2.22, "HSE06": -2.2, "PBEsol": -2.24}, "initial-state_part_in_r²SCAN_eV": 0.17, "final-state_part_in_r²SCAN_eV": -2.39}], "in_r²SCAN": {"bader_charge_without_and_with_the_hole_e": [2.14, 1.52], "species'_gain_of_bader_electrons_with_the_hole": 1.04, "correction_for_the_hole's_images_already_included_eV": 2.78}}, {"line": "C 1s", "atom": "C2", "which_is": "C in C2H7Al, bonded to 3 H and Al", "atoms_like_it_with_itself": 2, "bond_lengths_ang": {"H": [1.09, 1.09, 1.1], "Al": [1.96]}, "height_over_the_clean_face's_outermost_heavy_atom_ang": 3.2, "binding_energy_eV": {"r²SCAN": 288.01, "HSE06": 288.03, "PBEsol": 288.09}, "shifts": [{"from": "free AlHMe2's C bonded to 3 H and Al", "eV": {"r²SCAN": -1.64, "HSE06": -1.65, "PBEsol": -1.66}, "initial-state_part_in_r²SCAN_eV": 0.03, "final-state_part_in_r²SCAN_eV": -1.67}], "in_r²SCAN": {"bader_charge_without_and_with_the_hole_e": [-0.71, -1.37], "species'_gain_of_bader_electrons_with_the_hole": 0.22, "correction_for_the_hole's_images_already_included_eV": 3.05}}, {"line": "Si 2p3/2", "atom": "Si3", "which_is": "surface Si bonded to H and 2 Si, and to Al of the species", "atoms_like_it_with_itself": 1, "bond_lengths_ang": {"H": [1.51], "Si": [2.36, 2.36], "species Al": [2.48]}, "height_over_the_clean_face's_outermost_heavy_atom_ang": 0.2, "binding_energy_eV": {"r²SCAN": 103.62, "HSE06": 103.68, "PBEsol": 103.75}, "shifts": [{"from": "the substrate's own line", "eV": {"r²SCAN": -0.23, "HSE06": -0.23, "PBEsol": -0.24}, "initial-state_part_in_r²SCAN_eV": -0.55, "final-state_part_in_r²SCAN_eV": 0.32}], "in_r²SCAN": {"bader_charge_without_and_with_the_hole_e": [0.28, -0.83], "correction_for_the_hole's_images_already_included_eV": 2.48}}, {"line": "Si 2p3/2", "atom": "Si4", "which_is": "surface Si bonded to 2 H and 2 Si", "atoms_like_it_with_itself": 1, "bond_lengths_ang": {"H": [1.49, 1.52], "Si": [2.34, 2.34]}, "height_over_the_clean_face's_outermost_heavy_atom_ang": 0.1, "binding_energy_eV": {"r²SCAN": 104.77, "HSE06": 104.83, "PBEsol": 104.76}, "shifts": [{"from": "the substrate's own line", "eV": {"r²SCAN": 0.92, "HSE06": 0.92, "PBEsol": 0.77}, "initial-state_part_in_r²SCAN_eV": 0.48, "final-state_part_in_r²SCAN_eV": 0.44}], "in_r²SCAN": {"bader_charge_without_and_with_the_hole_e": [1.0, 0.02], "correction_for_the_hole's_images_already_included_eV": 2.47}}], "agreement_of_the_functionals": {"shifts_whose_sign_they_agree_on": 4, "shifts_whose_sign_they_disagree_on": 0, "their_mean_span": "0.06 eV, or 4% of the shifts' mean size"}, "clean_face's_top_atoms'_binding_energies_in_r²SCAN_eV": ["Si bonded to H and 3 Si, 0.0 Å deep: 104.12", "Si bonded to 4 Si, 1.2 Å deep: 103.87"], "structure": {"about": "In Å, with z along the outward normal. The atoms with lines are numbered, and the rest of the species and the slab's nearest atoms follow.", "cell_ang": [[10.872, 0.0, 0.0], [0.0, 10.872, 0.0], [0.0, 0.0, 23.0]], "atoms": ["Al1 0.00 0.00 0.00", "C2 -1.02 -1.36 0.96", "Si3 -1.03 1.03 -2.01", "Si4 1.82 -1.82 -2.17", "H 1.16 -1.16 -0.97", "C 1.36 1.03 0.96", "H 1.81 0.42 1.76", "H 0.90 1.90 1.44", "H 2.17 1.41 0.34", "H -1.88 -0.90 1.46", "H -1.41 -2.17 0.34", "H -0.41 -1.81 1.75", "H 2.75 -2.75 -1.49", "H -2.04 2.04 -1.55", "Si 0.28 -3.04 -3.44", "Si 3.04 -0.28 -3.44", "Si 0.37 2.31 -3.41", "Si -2.31 -0.37 -3.41", "H 4.32 1.16 -0.83", "H -1.16 -4.32 -0.83", "H 1.86 3.64 -0.84", "H -3.64 -1.86 -0.84", "Si -1.54 -3.93 -2.22", "Si 3.93 1.54 -2.22", "Si 2.20 3.23 -2.23", "Si -3.23 -2.20 -2.23"]}, "run_times": ["the ground state of a slab in VASP, in PBEsol and then r²SCAN, with its answer to a field (90 atoms): 688 s on 16 vCPUs (AMD EPYC).", "the ground state of a slab in VASP, in PBEsol and then r²SCAN and then HSE06 (90 atoms): 375 s on 16 vCPUs (AMD EPYC).", "a core hole of a slab in VASP, in PBEsol and then r²SCAN, 4 runs (90 atoms): 209 to 247 s each on 16 vCPUs (AMD EPYC, Intel Xeon).", "a core hole of a slab in VASP, in PBEsol and then r²SCAN and then HSE06, 4 runs (90 atoms): 243 to 617 s each on 16 vCPUs (AMD EPYC, Intel Xeon)."]}